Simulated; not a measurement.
{"formula": "BeP2N4", "space_group": "R-3", "property": "elastic stiffness", "method": {"name": "r²SCAN, from the stresses under strains of about 1% with the atoms relaxed, at 0 K", "program": "dft", "known_error": "In our tests of r²SCAN on semiconductors and insulators without moments, the bulk modulus was typically 6% from the measured one (167 crystals), and the shear modulus 4%, mostly too high (57)."}, "notes": ["The constants are the independent ones, in Voigt's notation, with x along a and y in the plane of a and b.", "The first three moduli are a polycrystal's, as Hill's means of Reuss's and Voigt's bounds, and they give the sound speeds and the Debye temperature. The hydrostatic bulk modulus is a single crystal's, in the limit of zero pressure. The minimum conductivity is Cahill's estimate of what vibrations alone would carry in the same solid fully disordered, at high temperature, and isn't the crystal's.", "An elastically stable crystal can still have unstable vibrations.", "The remaining notes are on the crystal's structure and ground state.", "The gap in r²SCAN is typically 20 to 30% too narrow, by our tests."], "values": {"bulk_modulus_GPa": 238, "shear_modulus_GPa": 149, "young_modulus_GPa": 370, "poisson_ratio": 0.24, "elastically_stable": true, "elastic_constants_GPa": {"C11": 447, "C12": 169, "C13": 87.5, "C33": 558, "C44": 128, "C14": 0.9, "C15": 0.8}, "density_g_per_cm3": 3.25, "hydrostatic_bulk_modulus_GPa": 238, "bulk_modulus_bounds_GPa": [238, 238], "shear_modulus_bounds_GPa": [145, 153], "universal_anisotropy_index": 0.26, "bulk_over_shear_modulus": 1.59, "young_moduli_along_x_y_z_GPa": [378, 378, 534], "linear_compressibilities_along_x_y_z_per_TPa": [1.43, 1.43, 1.34], "longitudinal_sound_speed_km_per_s": 11.6, "transverse_sound_speed_km_per_s": 6.77, "mean_sound_speed_km_per_s": 7.51, "debye_temperature_K": 1064, "minimum_lattice_thermal_conductivity_W_per_m_K": 3.2}, "structure": {"cell": {"a": 12.703, "c": 8.348}, "sites": [["Be", "18f", 0.018, 0.2116, 0.2498], ["P", "18f", 0.0133, 0.2094, 0.9172], ["P", "18f", 0.0184, 0.2127, 0.5828], ["N", "18f", 0.0009, 0.6631, 0.7507], ["N", "18f", 0.0803, 0.2042, 0.7515], ["N", "18f", 0.0893, 0.2114, 0.0748], ["N", "18f", 0.0943, 0.2125, 0.4253]], "relaxed_in": "r²SCAN", "starting_structure": "a calculated one from the Materials Project"}, "ground_state": {"method": "r²SCAN", "program": "dft", "energy_above_hull_meV_per_atom": 0, "magnetic_order": "none"}, "run_times": {"this_property": ["r²SCAN relaxation in a fixed cell for the elastic constants, 5 runs (42 atoms, 4×4×4 k-mesh): from 13 s (3 steps) to 37 s (5 steps) on 16 vCPUs (AMD EPYC), summing to 2.5 min."]}}